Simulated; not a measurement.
{"formula": "NaTlNbCl6", "space_group": "P-31c", "property": "effective masses", "method": {"name": "r²SCAN+rVV10 without spin–orbit coupling or phonons, as the bare bands' conductivity masses, averaged over each edge's carriers at 300 K", "program": "The DFT code and BoltzTraP2 26.3.1", "known_error": "We have no test on magnets or on bands as narrow as its holes', whose masses depend strongly on the functional, and whose real carriers often hop as small polarons."}, "notes": ["A carrier's mass is the harmonic mean over directions.", "The distance to the next band is the least at one k-point, among the states within 0.1 eV of the edge.", "The masses are averaged over magnetic domains.", "A density-of-states mass is that of one band with both spins which would hold as many carriers.", "Spin–orbit coupling on its heavy atoms can change the masses markedly.", "The moments are held in their order, which a real crystal may have lost at 300 K. Another order, even of nearly the same energy, can halve or double a heavy mass.", "The remaining notes are on the crystal's structure and ground state.", "Without a U, the gap in r²SCAN+rVV10 of a compound with moments on an open d shell can be several times too narrow.", "r²SCAN+rVV10 can choose the wrong magnetic order, or give one to a crystal that really has none."], "caution": "Some of these results are doubtful; see the notes after them.", "structure": {"cell": {"a": 6.87, "c": 12.762}, "sites": [["Na", "2c", "1/3", "2/3", 0.25], ["Tl", "2b", 0, 0, 0], ["Nb", "2d", "2/3", "1/3", 0.25], ["Cl", "12i", 0.0366, 0.3921, 0.6386]], "relaxed_in": "r²SCAN+rVV10", "starting_structure": "a calculated one from the Alexandria database"}, "values": {"electron_mass_mₑ": 1.8, "electron_masses_by_direction_mₑ": {"in the ab plane": 2.0, "along c": 1.4}, "electron_density_of_states_mass_mₑ": 1.0, "effective_density_of_conduction_states_at_300_K_per_cm3": 2.5e+19, "conduction_bottom_at": "M", "distance_to_the_next_conduction_band_of_its_spin_eV": 0.07, "distance_to_the_conduction_bottom_of_the_other_spin_eV": 0.43, "hole_mass_mₑ": 4.0, "hole_masses_by_direction_mₑ": {"in the ab plane": 4.5, "along c": 3.3}, "hole_density_of_states_mass_mₑ": 3.9, "effective_density_of_valence_states_at_300_K_per_cm3": 2e+20, "valence_top_at": "M", "distance_to_the_next_valence_band_of_its_spin_eV": 0.0, "distance_to_the_valence_top_of_the_other_spin_eV": 1.65}, "ground_state": {"method": "r²SCAN+rVV10", "program": "dft", "energy_above_hull_meV_per_atom": 54, "magnetic_order": "ferromagnetic", "kind_of_order_is_decided_in_this_method": false}, "notes_on_the_results": {"notes": ["The valence band comes within 0.02 eV of its top at M too.", "HSE06 puts a band edge in another valley, so the masses may differ from these.", "The gap of these bands, 0.26 eV, is well under HSE06's, 1.35, so their edges may be other states than the real ones, or have other shapes.", "The remaining notes are on the crystal's structure and ground state.", "The magnetic order is undecided, since the lowest states are too close to rank with confidence.", "The gap depends on the order: in r²SCAN+rVV10 and on the same k-points, another state, with opposed spins and no net moment, has a gap that is 0.15 eV wider.", "A distortion to a lower symmetry strains the crystal by up to 0.8% and shifts atoms by up to 0.03 Å, which is averaged out in the structure that is given."]}, "run_times": {"this_property": ["r²SCAN+rVV10 single point with band energies, 5 runs (18 atoms, 75 k-points, spin-polarised): from 42 s (bands at 34 k-points) to 3.7 min (bands at 320 k-points) on 16 vCPUs (Intel Xeon), summing to 9.2 min.", "BoltzTraP2, band interpolation and Boltzmann transport (18 atoms, 7 bands, 475 irreducible k-points): 3 s on 4 vCPUs (AMD EPYC).", "Together these used 2.5 vCPU-hours."]}}